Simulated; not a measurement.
{"formula": "V2O2(CN2)", "space_group": "P-3m1", "property": "band gap", "method": {"name": "HSE06, without phonons or spin–orbit coupling", "program": "dft", "known_error": "In our tests on seven magnetic oxides of Ti or V, HSE06's gap was 0.9 to 2.2 eV wider than the measured one."}, "notes": ["The least direct gap is taken within one spin.", "HSE06's band edges were sought on its k-mesh, at points where the ground state's bands lie at or near their edges, and where its own levels pointed to a narrower gap. So a place that symmetry doesn't fix is usually taken from those bands, and is only rough.", "Excitations within a partly filled d shell can absorb light far below this gap.", "Coordinates of k are in the reciprocal axes of the conventional cell.", "The remaining notes are on the crystal's structure and ground state.", "r²SCAN can choose the wrong magnetic order, or give one to a crystal that really has none."], "values": {"band_gap_eV": 2.83, "gap_type": "indirect", "valence_top_at": "near k = (0.31, 0.27, 0.5)", "conduction_bottom_at": "A", "least_direct_gap_eV": 3.19, "least_direct_gap_at": "A"}, "structure": {"cell": {"a": 3.264, "c": 7.698}, "sites": [["V", "2d", "1/3", "2/3", 0.3273], ["C", "1a", 0, 0, 0], ["O", "2d", "1/3", "2/3", 0.597], ["N", "2c", 0, 0, 0.159]], "relaxed_in": "r²SCAN", "starting_structure": "a calculated one from the Alexandria database"}, "ground_state": {"method": "r²SCAN", "program": "dft", "energy_above_hull_meV_per_atom": 124, "band_gap_eV": 0.85, "magnetic_order": "ferromagnetic"}, "notes_on_the_results": {"notes": ["Both edges belong to the majority spin."]}, "run_times": {"this_property": ["HSE06 single point with band energies (7 atoms, 144 k-points, bands at 6 k-points, spin-polarised): 18 s on 16 vCPUs (AMD EPYC)."]}}